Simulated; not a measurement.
{"formula": "NbRh5Zn2", "space_group": "I4/mmm", "property": "Bader charges", "method": {"name": "r²SCAN, with Bader's analysis of the density", "program": "our DFT code", "known_error": "In our tests on over 100 crystals, our DFT code's and VASP's mean charges of an element differed by 0.01 e in the median, and by about 0.3 e at most, in perchlorates, where our DFT code's match a calculation with all the electrons."}, "notes": ["Sites are numbered by element in the order of the structure's list, and are given only where an element's atoms differ by 0.05 e or more.", "A Bader charge is not an oxidation state: in a salt it's usually smaller, and in an alloy it also counts how the atoms share the space.", "Our own script averages the atoms' charges, and gives any maximum of the density on a bond between two like atoms of a non-metal or metalloid to those atoms.", "Electrons between the atoms, as in an electride, count as an atom's unless the density has a maximum there."], "structure": {"cell": {"a": 3.983, "c": 14.037}, "sites": [["Nb", "2a", 0, 0, 0], ["Rh", "2b", 0, 0, 0.5], ["Rh", "8g", 0, 0.5, 0.1297], ["Zn", "4e", 0, 0, 0.2504]], "relaxed_in": "r²SCAN", "starting_structure": "a calculated one from the Alexandria database"}, "values": {"mean_charges_e": {"Nb": 1.52, "Rh": -0.46, "Zn": 0.39}, "charges_of_unlike_sites_e": {"Rh1": -0.33, "Rh2": -0.49}, "mean_basin_volumes_Å3": {"Nb": 11.9, "Rh": 15.6, "Zn": 10.8}}, "ground_state": {"method": "r²SCAN", "program": "our DFT code", "energy_above_hull_meV_per_atom": 21, "magnetic_order": "none"}, "run_times": {"this_property": ["Our DFT code, r²SCAN single point with Bader charges (8 atoms, 800 k-points): 19 s on 4 vCPUs (AMD EPYC)."]}}